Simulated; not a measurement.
{"formula": "Cu2MnZr8(PO4)12", "space_group": "P-1", "property": "relaxed structure and formation energy", "method": {"name": "r²SCAN+U (U = 1.7 eV on Mn)", "program": "dft", "known_error": "On oxides and halides with a U in our tests, it missed measured formation enthalpies by 0.03 eV per atom and volumes by 1% on average. Its competing phases and elements may have used any of our builds. Put on one zero, their energies agreed within 0.13 meV per atom in nine of ten, but about one magnetic run in fifty ended in another state."}, "notes": ["The hull is built from a list of measured and predicted phases of these elements, in the same method. Most of those were relaxed by a learned potential and then loosely by DFT, which in a few left the potential's cell as it was.", "The energies of the metals with a U, and of O₂, F₂ and Cl₂, each have a shift that is fitted to measured formation enthalpies.", "A label such as Zr1 counts that element's sites, in the structure's order.", "Our list of phases has no other structure of this formula, so none was compared.", "The relaxed crystal is itself among the listed phases, one from the Materials Project.", "r²SCAN binds monovalent Cu in oxides too weakly against divalent Cu and the metal, by about 0.1 eV for each Cu atom in our test against measurement. So it makes Cu₂O unstable against CuO and Cu, though the real one is stable.", "In our tests on oxides of divalent Mn or Ni, the gap in r²SCAN with a U was mostly too narrow, by up to 1.8 eV.", "r²SCAN+U can choose the wrong magnetic order, or give one to a crystal that really has none."], "caution": "Some of these results are doubtful; see the notes after them.", "structure": {"cell": {"a": 8.932, "b": 8.975, "c": 15.485, "alpha": 89.89, "beta": 106.75, "gamma": 120.16}, "sites": [["Cu", "2i", 0.44, 0.1653, 0.6652], ["Mn", "1a", 0, 0, 0], ["Zr", "2i", 0.1283, 0.8367, 0.4259], ["Zr", "2i", 0.1489, 0.3707, 0.93], ["Zr", "2i", 0.3618, 0.3968, 0.3176], ["Zr", "2i", 0.3616, 0.909, 0.8204], ["P", "2i", 0.0354, 0.5115, 0.267], ["P", "2i", 0.0338, 0.0234, 0.7751], ["P", "2i", 0.2436, 0.7763, 0.0178], ["P", "2i", 0.249, 0.2619, 0.516], ["P", "2i", 0.4515, 0.3569, 0.1226], ["P", "2i", 0.4605, 0.8716, 0.6212], ["O", "2i", -0.0064, 0.8738, 0.2995], ["O", "2i", 0.0006, 0.3954, 0.8136], ["O", "2i", 0.052, 0.1055, 0.8693], ["O", "2i", 0.0605, 0.6084, 0.3552], ["O", "2i", 0.0798, 0.7916, 0.0222], ["O", "2i", 0.0997, 0.2808, 0.5331], ["O", "2i", 0.1298, 0.1647, 0.2478], ["O", "2i", 0.129, 0.6749, 0.7527], ["O", "2i", 0.1852, 0.5831, 1.0002], ["O", "2i", 0.1898, 0.0709, 0.495], ["O", "2i", 0.2109, 0.5135, 0.275], ["O", "2i", 0.2118, 0.0275, 0.786], ["O", "2i", 0.2653, 0.273, 0.0426], ["O", "2i", 0.2847, 0.8006, 0.5403], ["O", "2i", 0.3011, 0.8654, 0.9396], ["O", "2i", 0.3077, 0.3582, 0.4397], ["O", "2i", 0.3722, 0.9856, 0.3984], ["O", "2i", 0.3936, 0.5025, 0.909], ["O", "2i", 0.3991, 0.8613, 0.1088], ["O", "2i", 0.4175, 0.3441, 0.6082], ["O", "2i", 0.4403, 0.4454, 0.2022], ["O", "2i", 0.4395, 0.9627, 0.7004], ["O", "2i", 0.4882, 0.2122, 0.1482], ["O", "2i", 0.4863, 0.7227, 0.6524]], "relaxed_in": "r²SCAN+U (U = 1.7 eV on Mn)", "before_relaxation": {"source": "a calculated one from the Materials Project", "space_group": "P-1", "cell": {"a": 9.013, "b": 9.047, "c": 15.663, "alpha": 90.21, "beta": 106.69, "gamma": 119.68}, "sites": [["Cu", "2i", 0.4156, 0.1591, 0.67], ["Mn", "1a", 0, 0, 0], ["Zr", "2i", 0.133, 0.8395, 0.4275], ["Zr", "2i", 0.1508, 0.3707, 0.9282], ["Zr", "2i", 0.3596, 0.3963, 0.3185], ["Zr", "2i", 0.3604, 0.9071, 0.8208], ["P", "2i", 0.0319, 0.5101, 0.2686], ["P", "2i", 0.0329, 0.0209, 0.7732], ["P", "2i", 0.2413, 0.7763, 0.0164], ["P", "2i", 0.2482, 0.2642, 0.5167], ["P", "2i", 0.4508, 0.3591, 0.1225], ["P", "2i", 0.4627, 0.877, 0.6221], ["O", "2i", 0.003, 0.88, 0.3009], ["O", "2i", 0.0065, 0.3981, 0.8116], ["O", "2i", 0.0588, 0.1054, 0.8688], ["O", "2i", 0.0612, 0.6089, 0.3571], ["O", "2i", 0.0822, 0.7928, 0.0276], ["O", "2i", 0.0962, 0.2792, 0.5328], ["O", "2i", 0.1267, 0.1668, 0.2467], ["O", "2i", 0.1327, 0.6737, 0.7498], ["O", "2i", 0.1853, 0.5841, 0.9985], ["O", "2i", 0.1934, 0.0749, 0.4948], ["O", "2i", 0.205, 0.5094, 0.2748], ["O", "2i", 0.21, 0.0262, 0.7794], ["O", "2i", 0.2642, 0.276, 0.0435], ["O", "2i", 0.2839, 0.8019, 0.5435], ["O", "2i", 0.2843, 0.8619, 0.9354], ["O", "2i", 0.308, 0.3626, 0.4418], ["O", "2i", 0.3769, 0.9796, 0.4002], ["O", "2i", 0.3967, 0.4986, 0.9086], ["O", "2i", 0.4052, 0.8647, 0.1035], ["O", "2i", 0.4132, 0.3449, 0.61], ["O", "2i", 0.4399, 0.4436, 0.2037], ["O", "2i", 0.442, 0.9659, 0.7026], ["O", "2i", 0.4899, 0.2146, 0.1449], ["O", "2i", 0.4959, 0.7318, 0.6525]]}}, "values": {"formation_energy_eV_per_atom": -2.916, "energy_above_hull_meV_per_atom": 12, "band_gap_eV": 2.48, "density_g_per_cm3": 3.36, "volume_Å3_per_atom": 14.26, "magnetic_order": "ferromagnetic", "kind_of_order_is_decided_in_this_method": false, "net_moment_μB_per_formula_unit": 5.0, "dimensions_of_bonding": 3, "is_polar": false, "nearest_neighbours_Å": {"P–O": 1.52, "Cu–O": 1.9, "Zr–O": 1.99, "Mn–O": 2.3}, "neighbours": {"Cu": "3 O (2 at 1.90 and 1 at 2.71 Å, the nearest two 170° apart) [CuO₃, flat, with angles of 62, 108 and 170°; 1 more O at 2.86 Å]", "Mn": "6 O (2 at 2.30 and 4 at 2.31 Å)", "Zr1, Zr3 and Zr4": "6 O at 2.04 to 2.17 Å [ZrO₆ octahedron, angles 85 to 97°]", "Zr2": "6 O at 1.99 to 2.18 Å [ZrO₆ octahedron, angles 76 to 100°]", "P1, P2, P3, P4, P5 and P6": "4 O at 1.52 to 1.58 Å", "O1, O2, O4, O6, O7, O8, O9, O11, O12, O14, O15, O16, O17, O18, O19, O21, O23 and O24": "1 P at 1.52 to 1.55 Å and 1 Zr at 1.99 to 2.11 Å (P–O–Zr 142 to 166°)", "O3, O5 and O13": "1 P at 1.56 Å, 1 Zr at 2.17 to 2.18 Å and 1 Mn at 2.30 to 2.31 Å", "O10": "1 P at 1.52 Å, 1 Zr at 2.09 Å (P–O–Zr 161°) and 1 Cu at 2.71 Å", "O20 and O22": "1 P at 1.58 Å, 1 Cu at 1.90 Å (P–O–Cu 109 to 110°) and 1 Zr at 2.14 to 2.17 Å"}, "shortest_distances_of_other_pairs_Å": {"Cu–P": 2.83, "Mn–Zr": 3.22, "Cu–Zr": 3.3}, "lowest_mixture_of_other_formulas": [{"formula": "Zr2O(PO4)2", "space_group": "Cmce", "share_of_atoms": 0.458, "formation_energy_eV_per_atom": -3.191, "structure_is_from": "the Materials Project"}, {"formula": "ZrP2O7", "space_group": "P2_1/c", "share_of_atoms": 0.422, "formation_energy_eV_per_atom": -2.963, "structure_is_by_analogy": true}, {"formula": "CuMn2(PO4)2", "space_group": "P-1", "share_of_atoms": 0.091, "formation_energy_eV_per_atom": -2.227, "structure_is_from": "OQMD"}, {"formula": "CuO", "space_group": "C2/c", "share_of_atoms": 0.014, "formation_energy_eV_per_atom": -0.845, "structure_is_from": "the Materials Project"}, {"formula": "Cu", "share_of_atoms": 0.014}], "energy_above_that_mixture_meV_per_atom": 12}, "notes_on_the_results": {"notes": ["DFT reaches this structure both by itself and after a learned potential has taken the relaxation's first steps. No distortion of lower symmetry was looked for, except any that an order of spins or orbitals brings, so the crystal may be unstable against one.", "Through its 3 O, Cu shares an edge with 1 P, and corners with 3 Zr and 1 P. Through its 6 O, Mn shares faces with 2 Zr, and corners with 6 P. Through their 6 O, Zr1, Zr3 and Zr4 each share corners with 1 Cu and 6 P. Through its 6 O, Zr2 shares a face with 1 Mn, and corners with 6 P. Through its 4 O, each P shares an edge with 0 to 1 Cu, and corners with 0 to 1 Cu, 0 to 1 Mn and 4 Zr.", "The formation energy is relative to fcc Cu, Mn's fitted energy, ω-Zr (not its usual form), black P (measured enthalpies usually start from red P or else from white P, which lies higher) and O₂'s fitted energy.", "The magnetic order is undecided, since the lowest states are too close to rank with confidence. The spins lie 8.9 Å or more apart and hardly couple, so they would be paramagnetic at all but the lowest temperatures.", "Occupations of the d shells' natural orbitals, out of 1 for each spin, with U = 1.7 eV on Mn: Mn, majority 1.00 × 2, 0.99 × 3 and minority 0.07, 0.06, 0.02, 0.01 × 2.", "Whether the band gap is direct is left open, since the calculated cell is nearly 2 copies of a smaller one, whose bands it folds together."]}, "run_times": {"relaxation_and_ground_state": ["The learned potential PET-OMat, first guess at the structure, which DFT may not use (71 atoms): 32 s on 4 vCPUs (AMD EPYC).", "r²SCAN+U single point, 20 runs (spin-polarised): from 18 s (71 atoms, 18 k-points, light settings) to 6.7 min (142 atoms, 36 k-points) on 16 vCPUs, summing to 28 min.", "r²SCAN+U relaxation, 2 runs (71 atoms, 12 k-points, spin-polarised): 1.7 min (9 steps) and 2.2 min (8 steps) on 16 vCPUs (Intel Xeon).", "r²SCAN+U single point with band energies, 2 runs (71 atoms, 72 k-points, spin-polarised): 3.4 min (bands at 56 k-points) and 6.0 min (bands at 66 k-points) on 16 vCPUs (Intel Xeon).", "Together these used 11 vCPU-hours."]}}